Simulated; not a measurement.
{"formula": "BiSiTe3", "space_group": "R-3", "property": "Seebeck coefficient against doping and temperature", "of": {"carriers": "holes"}, "method": {"name": "Boltzmann equation at a constant relaxation time, on r²SCAN's bands with spin–orbit coupling and without rVV10", "program": "The DFT code and BoltzTraP2 26.3.1", "known_error": "In our tests on 18 doped crystals with gaps under 1 eV in r²SCAN, it missed 76 measured coefficients by 24 μV/K in the median, and nine in ten by under 100."}, "notes": ["BoltzTraP2 interpolated the bands from 122 k-points that symmetry leaves distinct, and misses further points near the edges by about 2 meV.", "The undoped values hang on the gap, and the coefficient above all on the assumption that electrons and holes have the same relaxation time. At 300 K they hold only for a perfect crystal, since a real one's defects can outnumber so few carriers.", "Each mass is that of one parabolic band with as many holes and the same conductivity or Seebeck coefficient. Those are of the holes alone, and count the undoped crystal's own among them.", "The values without an axis are for grains of all orientations side by side.", "While one sign of carrier conducts, the coefficient depends on how the relaxation time changes with energy, and not on its length. The second set of values has scattering in proportion to the density of states, which in doped crystals missed measurements by more, nearly always falling short, and sometimes had the wrong sign.", "Doping only moves the Fermi level in the static crystal's bands, which is crude at 10²¹ per cm³. Phonon drag and polarons are left out, and whether the crystal can be so doped or so heated isn't calculated.", "The remaining notes are on the crystal's structure and ground state.", "The ground state's two gaps alone don't show whether spin–orbit coupling has inverted the bands.", "Without spin–orbit coupling, the gap in r²SCAN+rVV10 of a compound of Pb, Bi or Po can be far wider than the real one, as it is in PbTe and Bi₂Te₃.", "With spin–orbit coupling a gap in r²SCAN+rVV10 is usually too narrow, unless the bands are inverted, so it needn't be nearer the real one than the gap without."], "caution": "Some of these results are doubtful; see the notes after them.", "structure": {"cell": {"a": 7.302, "c": 21.84}, "sites": [["Bi", "6c", 0, 0, 0.1671], ["Si", "6c", 0, 0, 0.4471], ["Te", "18f", 0.002, 0.3272, 0.591]], "relaxed_in": "r²SCAN+rVV10", "starting_structure": "a calculated one from the Open Quantum Materials Database"}, "values": {"net_doping_per_cm3": [1e+18, 1e+19, 1e+20, 1e+21], "seebeck_coefficient_microvolt_per_K": {"300 K": [349, 187, 101, 30], "600 K": [112, 314, 172, 53], "900 K": [-29, 189, 219, 71]}, "seebeck_coefficient_with_scattering_by_density_of_states_microvolt_per_K": {"300 K": [242, 80, 40, 0], "600 K": [-103, 166, 79, 1], "900 K": [-127, -14, 109, 9]}, "seebeck_coefficient_by_axis_microvolt_per_K": {"a": {"300 K": [345, 188, 110, 33], "600 K": [15, 318, 181, 57], "900 K": [-98, 135, 226, 75]}, "c": {"300 K": [355, 186, 87, 24], "600 K": [402, 308, 155, 44], "900 K": [295, 331, 204, 60]}}, "conductivity_over_relaxation_time_1e18_per_ohm_m_s": {"300 K": [0.073, 0.63, 4.9, 40], "600 K": [0.12, 0.54, 4.8, 38], "900 K": [0.66, 0.77, 4.5, 33]}, "conductivity_over_relaxation_time_by_axis_1e18_per_ohm_m_s": {"a": {"300 K": [0.067, 0.56, 4.7, 44], "600 K": [0.14, 0.51, 4.7, 41], "900 K": [0.81, 0.83, 4.6, 36]}, "c": {"300 K": [0.086, 0.77, 5.4, 34], "600 K": [0.094, 0.6, 5.0, 31], "900 K": [0.34, 0.63, 4.4, 28]}}, "undoped_seebeck_coefficient_microvolt_per_K": {"300 K": -254, "600 K": -128, "900 K": -59}, "undoped_seebeck_coefficient_with_scattering_by_density_of_states_microvolt_per_K": {"300 K": -380, "600 K": -214, "900 K": -136}, "undoped_seebeck_coefficient_by_axis_microvolt_per_K": {"a": {"300 K": -368, "600 K": -210, "900 K": -124}, "c": {"300 K": 345, "600 K": 324, "900 K": 281}}, "undoped_conductivity_over_relaxation_time_1e18_per_ohm_m_s": {"300 K": 0.0025, "600 K": 0.13, "900 K": 0.67}, "undoped_conductivity_over_relaxation_time_by_axis_1e18_per_ohm_m_s": {"a": {"300 K": 0.0032, "600 K": 0.16, "900 K": 0.84}, "c": {"300 K": 0.0012, "600 K": 0.059, "900 K": 0.32}}, "undoped_carriers_of_each_sign_per_cm3": {"300 K": 9400000000000000.0, "600 K": 7.5e+17, "900 K": 5.4e+18}, "fermi_level_below_the_valence_band_top_eV": {"300 K": [-0.03, 0.04, 0.15, 0.43], "600 K": [-0.13, -0.03, 0.13, 0.42], "900 K": [-0.16, -0.1, 0.08, 0.39]}, "conductivity_mass_in_electron_masses": {"300 K": [0.38, 0.45, 0.57, 0.7], "600 K": [0.51, 0.53, 0.58, 0.75], "900 K": [0.59, 0.59, 0.62, 0.84]}, "seebeck_mass_in_electron_masses": {"300 K": [0.32, 0.4, 0.79, 1.0], "600 K": [0.59, 0.63, 0.81, 0.9], "900 K": [0.76, 0.76, 0.84, 0.81]}, "highest_power_factor_over_relaxation_time_1e10_W_per_m_K2_s": {"300 K": 5.4, "600 K": 17, "900 K": 27}, "doping_at_that_power_factor_per_cm3": {"300 K": 2e+20, "600 K": 3e+20, "900 K": 3e+20}, "seebeck_coefficient_at_that_power_factor_microvolt_per_K": {"300 K": 79, "600 K": 116, "900 K": 146}, "with_a_coefficient_of_at_least_100_microvolt_per_K": {"highest_power_factor_over_relaxation_time_1e10_W_per_m_K2_s": {"300 K": 5.0}, "doping_at_that_power_factor_per_cm3": {"300 K": 1e+20}, "seebeck_coefficient_at_that_power_factor_microvolt_per_K": {"300 K": 101}}, "gap_of_these_bands_eV": 0.29}, "ground_state": {"method": "r²SCAN+rVV10", "program": "dft", "energy_above_hull_meV_per_atom": 0, "magnetic_order": "none"}, "notes_on_the_results": {"notes": ["The undoped crystal's own electrons and holes change the coefficient by 10 μV/K or more up to 10¹⁹ per cm³ at 600 K and up to 10¹⁹ at 900 K, and the second set's often at heavier doping and lower temperature too. Those values, of which some even have their sign reversed, hang on the gap, and on giving electrons and holes the same relaxation time. r²SCAN usually makes a gap too narrow. HSE06 gives these bands a gap of 0.39 eV.", "The bands have a gap of 0.29 eV, against a gap of 1.04 eV without spin–orbit coupling.", "Within 0.3 eV of their top, the valence bands have maxima at the zone-boundary point k = (0, 0, 1.5) (one valley). Here k is in the reciprocal axes of the conventional cell. Valleys with a barrier of under 15 meV between them count as one.", "The highest power factor is sought among the dopings of 10¹⁷ to 10²¹ per cm³ that give the coefficient the carriers' own sign, and leave the Fermi level within 0.5 eV of the gap. At 300 K its coefficient is under 100 μV/K in size, so the carriers' own conduction of heat would leave a poor thermoelectric."]}, "run_times": {"this_property": ["r²SCAN single point, 2 runs (10 atoms): 7 s (32 k-points) and 12 s (5×5×5 k-mesh) on 4 vCPUs (AMD EPYC).", "r²SCAN single point with band energies, 2 runs (10 atoms, 32 k-points): 7 s (bands at 4 k-points) and 21 s (bands at 51 k-points) on 4 vCPUs (AMD EPYC).", "r²SCAN+SOC single point with band energies, 4 runs (10 atoms, 32 k-points): from 10 s (bands at 8 k-points) to 36 s (bands at 100 k-points) on 16 vCPUs (AMD EPYC), summing to 77 s.", "BoltzTraP2, band interpolation and Boltzmann transport (10 atoms, 5 bands, 122 irreducible k-points): 8 s on 4 vCPUs (AMD EPYC).", "BoltzTraP2, band interpolation and search for valleys (10 atoms, 5 bands, 122 irreducible k-points): 6 s on 4 vCPUs (AMD EPYC).", "Together these used 25 vCPU-minutes."]}}